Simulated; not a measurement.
{"material": "Cmcm SrSn(010) on P6₃/mmc Ru(10-10)", "family": "joints between two conductors", "design": {"substrate": "Ru", "film": "SrSn", "fit": 1}, "method": "One abrupt interface between two stoichiometric slabs in vacuum, at 0 K, with the film strained to the substrate. Indices are on the axes of each space group's standard setting. Each crystal was relaxed beforehand in r²SCAN+rVV10 in VASP. The learned potential PET-MAD ranked its faces and endings, and with D3 chose the arrangement, and but for magnetic metals and some other magnets set the film's thinning and inner displacements and each slab's far face, which DFT holds as they are. r²SCAN+rVV10 in our DFT code (PAW, 480 eV, dipole correction) relaxed up to 6 Å on each side of the interface, and the same atoms of each slab alone, for up to three pairs of endings. The values are those of the pair with the highest work of separation less the cost of its two cuts, which is the potential's less what the bare slabs gain in DFT.", "check_against_measurements": {"summary": "The works were compared with published values for 30 pairs. The 6 pairs of solid elements, whose values rest on estimated surface energies, were 0.27 J/m² off (root mean square), but the 24 of a metal on a carbide, nitride or boride, mostly measured as liquid drops and then raised by 28% (the median by which the solid metals' calculated surface energies exceed their liquids' measured surface tensions), were 1.3 J/m² too high on average, and their differences hardly beat predicting none (1.15 against 1.26 J/m²). The work functions of 41 faces, nearly all of elements, were 0.31 eV off, and 0.11 eV too low on average. Works between other compounds, and the distance, are unchecked. About a fifth of the library was added after this comparison: most of its magnets, ordered alloys and semimetals, every crystal of over 24 atoms, and those with Pr, Nd or a noble gas.", "properties": {"work of separation": {"bar": "missed, with an error in a change of 1.18 J/m², against a bar of 0.45 and 1.44 for predicting no change", "least_change_taken_as_resolved": "1.45 J/m²"}, "contact potential": {"bar": "missed, with an error in a change of 0.41 eV, against a bar of 0.30 and 0.82 for predicting no change", "least_change_taken_as_resolved": "0.45 eV"}}}, "warnings": ["Nothing tests how far the two crystals would react in time, or whether this interface could be grown. Other faces, endings or oxygen contents can give very different values."], "substrate": {"formula": "Ru", "space_group": "P6_3/mmc", "lattice_lengths_A": [2.699, 2.699, 4.267], "face": "(10-10)", "cells_in_the_ending": 1, "outer_planes_before_relaxing": "Ru, Ru at 0.8 Å, Ru at 2.3 Å", "bare_work_function_eV": 4.91}, "film": {"formula": "SrSn", "space_group": "Cmcm", "lattice_lengths_A": [5.071, 12.067, 4.5], "face": "(010)", "cells_in_the_ending": 1, "outer_planes_before_relaxing": "Sr, Sn at 0.7 Å, Sn at 2.6 Å", "on_the_relaxed_bare_face": "each element's outermost atom lies at a depth of 0.0 Å for Sr and 0.6 Å for Sn", "note": "The lattice lengths are the unstrained crystal's, and the bare levels the strained film's.", "bare_work_function_eV": 2.16}, "fit": "2 cells of SrSn(010) on 4 of Ru(10-10), with [100] along [1-21-3], in 46.1 Å² and 56 atoms; the film is strained by +4.7% and −3.6% in the plane and +0.0% along its normal", "values": {"work_of_separation_J_per_m2": 2.15, "shortest_distance_across_A": 2.75, "contact_potential_eV": -2.75}, "standard_errors": {}, "definitions": {"work_of_separation_J_per_m2": "The energy to part the interface into two relaxed slabs, with the film still strained.", "shortest_distance_across_A": "The shortest distance between an atom of the substrate and one of the film.", "contact_potential_eV": "The film's work function less the substrate's, on the bare faces that join."}, "search": ["the learned potential PET-MAD, with D3's dispersion, relaxed 32 placings, and has a work of separation of 2.09 J/m² for this one", "Ru ends, before relaxing and in one cell of its face, in Ru, Ru at 0.8 Å, Ru at 2.3 Å", "SrSn ends, before relaxing and in one cell of its face, in Sr, Sn at 0.7 Å, Sn at 2.6 Å"], "other_endings": [], "bonding": "shortest distance across 2.75 Å (Sn–Ru, the film's atom first); contacts within 1.17 times their covalent radii and 0.7 Å of both atoms' shortest: Sn–Ru 13.0 per nm² at 2.75–2.92 Å, Sr–Ru 13.0 per nm² at 2.82–3.30 Å", "structure": {"cell_A": [[2.699, 4.267, 0.0], [-8.097, 4.267, 0.0], [0.0, 0.0, 34.56]], "symbols": "Ru Ru Ru Ru Ru Ru Ru Ru Ru Ru Ru Ru Ru Ru Ru Ru Ru Ru Ru Ru Ru Ru Ru Ru Ru Ru Ru Ru Ru Ru Ru Ru Ru Ru Ru Ru Ru Ru Ru Ru Sr Sn Sn Sr Sr Sn Sn Sr Sr Sn Sn Sr Sr Sn Sn Sr", "substrate_atoms": 40, "positions_from_the_learned_potential_A": [[-5.4, 3.2, 6.7], [-4.05, 5.33, 7.36], [-4.05, 7.47, 8.88], [-5.4, 5.33, 9.65], [-5.4, 3.2, 11.24], [-4.04, 5.34, 12.0], [-4.04, 7.46, 13.57], [-5.38, 5.33, 14.33], [-5.4, 3.21, 15.86], [-4.01, 5.29, 16.66], [-2.7, 3.2, 6.7], [-1.35, 5.33, 7.36], [-4.05, 3.2, 8.88], [-2.7, 5.33, 9.65], [-2.7, 3.2, 11.24], [-1.35, 5.33, 12.0], [-4.05, 3.2, 13.57], [-2.7, 5.33, 14.34], [-2.69, 3.19, 15.85], [-1.38, 5.36, 16.64], [-5.4, 7.46, 6.7], [-6.75, 5.33, 7.36], [1.35, 3.2, 8.88], [-0.0, 1.06, 9.65], [-5.4, 7.47, 11.24], [-6.75, 5.34, 12.0], [1.35, 3.2, 13.58], [-0.0, 1.07, 14.29], [-5.31, 7.46, 15.86], [-6.76, 5.43, 16.53], [0.0, 3.2, 6.7], [-1.35, 1.06, 7.36], [-1.35, 3.2, 8.88], [-0.0, 5.33, 9.65], [-0.0, 3.2, 11.24], [-1.35, 1.06, 12.0], [-1.36, 3.2, 13.56], [-0.01, 5.33, 14.33], [-0.09, 3.21, 15.85], [-1.32, 0.97, 16.56], [1.26, 3.2, 27.86], [-2.11, 2.13, 27.32], [-0.09, 1.07, 25.4], [-0.77, 4.27, 24.68], [-0.09, 1.07, 21.99], [-0.73, 4.24, 21.21], [1.27, 3.2, 18.42], [-2.21, 2.25, 18.93], [-2.78, 5.33, 27.86], [-6.16, 4.27, 27.32], [-4.14, 3.2, 25.4], [-4.81, 6.4, 24.68], [-4.14, 3.2, 22.03], [-4.85, 6.43, 21.22], [-2.78, 5.35, 19.29], [-6.08, 4.17, 18.94]], "relaxed_positions_A": [[-5.4, 3.2, 6.7], [-4.05, 5.33, 7.36], [-4.05, 7.47, 8.88], [-5.4, 5.33, 9.65], [-5.4, 3.2, 11.24], [-4.04, 5.33, 12.0], [-4.04, 7.46, 13.58], [-5.39, 5.35, 14.34], [-5.4, 3.21, 15.86], [-4.03, 5.31, 16.65], [-2.7, 3.2, 6.7], [-1.35, 5.33, 7.36], [-4.05, 3.2, 8.88], [-2.7, 5.33, 9.65], [-2.7, 3.2, 11.24], [-1.36, 5.33, 12.0], [-4.05, 3.2, 13.59], [-2.7, 5.33, 14.35], [-2.7, 3.19, 15.86], [-1.38, 5.35, 16.64], [-5.4, 7.46, 6.7], [-6.75, 5.33, 7.36], [1.35, 3.2, 8.88], [-0.0, 1.06, 9.65], [-5.4, 7.47, 11.24], [-6.75, 5.33, 11.99], [1.35, 3.2, 13.59], [-0.0, 1.07, 14.31], [-5.32, 7.46, 15.87], [-6.77, 5.42, 16.53], [0.0, 3.2, 6.7], [-1.35, 1.06, 7.36], [-1.35, 3.2, 8.88], [-0.0, 5.33, 9.65], [-0.0, 3.2, 11.24], [-1.35, 1.06, 11.99], [-1.36, 3.2, 13.58], [-0.01, 5.32, 14.34], [-0.09, 3.21, 15.86], [-1.33, 0.98, 16.54], [1.28, 3.2, 27.88], [-2.09, 2.13, 27.34], [-0.07, 1.06, 25.41], [-0.75, 4.26, 24.7], [-0.07, 1.06, 21.96], [-0.72, 4.24, 21.24], [1.29, 3.2, 18.38], [-2.17, 2.24, 18.95], [-2.76, 5.33, 27.88], [-6.14, 4.26, 27.34], [-4.12, 3.2, 25.41], [-4.79, 6.4, 24.7], [-4.12, 3.2, 22.01], [-4.8, 6.42, 21.25], [-2.76, 5.34, 19.21], [-6.07, 4.17, 18.95]], "largest_force_eV_per_A": 0.013}, "run_times": ["structure search with the learned potential PET-MAD and D3 (56 atoms): 91 s on 16 vCPUs (Intel Xeon).", "r²SCAN+rVV10 relaxation of a slab in our DFT code, 2 runs (40 to 56 atoms): 56 to 127 s each on 16 vCPUs (AMD EPYC).", "r²SCAN+rVV10 single point of a slab in our DFT code, 2 runs (40 to 56 atoms): 50 to 109 s each on 16 vCPUs (AMD EPYC).", "r²SCAN+rVV10 relaxation of a slab in our DFT code (16 atoms): 55 s on 16 vCPUs (AMD EPYC).", "r²SCAN+rVV10 single point of a slab in our DFT code (16 atoms): 25 s on 16 vCPUs (AMD EPYC)."]}